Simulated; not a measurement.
{"formula": "SrCaHgAs2", "space_group": "Cmc2_1", "property": "relaxed structure and formation energy", "method": {"name": "r²SCAN+rVV10", "program": "our DFT code"}, "notes": ["A learned potential took the relaxation's first steps, and DFT finished it. No distortion of lower symmetry was looked for, except any that an order of spins or orbitals brings, so the crystal may be unstable against one.", "The values with spin–orbit coupling rest on a further run, with no atom moved. All the others leave it out. In our tests on six compounds, our DFT code and VASP differed by 0.01 eV per atom on average in the coupling's effect on the formation energy.", "The hull is built from a list of measured and predicted phases of these elements, in the same method. Most of those were relaxed by a learned potential and then loosely by DFT, which in a few left the potential's cell as it was.", "A label such as As1 counts that element's sites, in the structure's order.", "Our list of phases has no other structure of this formula, so none was compared.", "Without spin–orbit coupling, a narrow gap in r²SCAN+rVV10 of a compound of Sb, Te, Hg or Tl can be too wide as well as too narrow."], "caution": "Some of these results are doubtful; see the notes after them.", "values": {"formation_energy_eV_per_atom": -1.082, "energy_above_hull_meV_per_atom": 0, "cohesive_energy_eV_per_atom": 3.29, "band_gap_eV": 0.51, "gap_is_direct": true, "least_direct_gap_eV": 0.51, "density_g_per_cm3": 6.07, "volume_Å3_per_atom": 26.16, "magnetic_order": "none", "formation_energy_with_spin_orbit_eV_per_atom": -1.098, "band_gap_with_spin_orbit_eV": 0.48, "least_direct_gap_with_spin_orbit_eV": 0.48, "dimensions_of_bonding": 3, "is_polar": true, "nearest_neighbours_Å": {"Hg–As": 2.68, "Ca–As": 2.93, "Sr–As": 3.11}, "neighbours": {"Sr": "6 As at 3.11 to 3.69 Å, 3 Hg (1 at 3.63 and 2 at 3.65 Å) and 1 Ca at 3.71 Å [SrAs₆ octahedron, uneven bonds, angles 81 to 98°]", "Ca": "5 As (1 at 2.93, 2 at 3.01 and 2 at 3.03 Å) and 4 Hg (2 at 3.29 and 2 at 3.44 Å)", "Hg": "4 As (2 at 2.68, 1 at 2.75 and 1 at 2.89 Å) and 4 Ca (2 at 3.29 and 2 at 3.44 Å) [HgAs₄ tetrahedron, angles 92 to 116°]", "As1": "2 Hg at 2.68 Å, 1 Ca at 2.93 Å and 4 Sr (2 at 3.11, 1 at 3.33 and 1 at 3.69 Å)", "As2": "2 Hg at 2.75 and 2.89 Å, 4 Ca (2 at 3.01 and 2 at 3.03 Å) and 2 Sr at 3.22 Å"}, "shortest_distances_of_other_pairs_Å": {"Ca–Ca": 3.6}, "lowest_mixture_of_other_formulas": [{"formula": "Ca2HgAs2", "space_group": "Cmc2_1", "share_of_atoms": 0.5, "formation_energy_eV_per_atom": -1.033, "structure_is_by_analogy": true}, {"formula": "Sr2HgAs2", "space_group": "Cmc2_1", "share_of_atoms": 0.5, "formation_energy_eV_per_atom": -1.073, "structure_is_by_analogy": true}], "energy_above_that_mixture_meV_per_atom": -29}, "structure": {"cell": {"a": 4.364, "b": 17.185, "c": 6.976}, "sites": [["Sr", "4a", 0, 0.1973, 0], ["Ca", "4a", 0, 0.0257, 0.3217], ["Hg", "4a", 0, 0.3992, 0.1549], ["As", "4a", 0, 0.1745, 0.5261], ["As", "4a", 0, 0.4394, 0.5364]], "relaxed_in": "r²SCAN+rVV10", "before_relaxation": {"source": "a calculated one from the Open Quantum Materials Database", "space_group": "Cmc2_1", "cell": {"a": 4.399, "b": 17.291, "c": 7.075}, "sites": [["Sr", "4a", 0, 0.1978, 0], ["Ca", "4a", 0, 0.0264, 0.3317], ["Hg", "4a", 0, 0.4004, 0.1614], ["As", "4a", 0, 0.1748, 0.5338], ["As", "4a", 0, 0.4383, 0.5466]]}}, "notes_on_the_results": {"notes": ["With a gap as narrow as this crystal's, r²SCAN+rVV10 can put the wrong valley lowest, as it does in Ge.", "Through its 6 As, Sr shares a face with 1 Ca, edges with 6 Sr, 1 Ca and 3 Hg, and corners with 2 Sr (Sr–As–Sr 167°), 7 Ca and 6 Hg. Through its 5 As, Ca shares a face with 1 Sr, edges with 1 Sr, 4 Ca and 4 Hg, and corners with 7 Sr, 4 Ca (Ca–As–Ca 139°) and 2 Hg. Through its 4 As, Hg shares edges with 3 Sr and 4 Ca, and corners with 6 Sr, 2 Ca and 4 Hg (Hg–As–Hg 109 to 121°).", "The formation energy is relative to fcc Sr (ferromagnetic in r²SCAN+rVV10, unlike the real metal; the moments lower that metal by about 8 meV per Sr atom), fcc Ca, solid Hg and grey As.", "The relaxed crystal is itself among the listed phases, one from OQMD.", "No moments survive from a start with parallel spins.", "The band gap is direct, at Γ."], "on_the_method": {"known_error": "On compounds with a large volume per atom in our tests, it missed measured formation enthalpies by 0.06 eV per atom and volumes by 1.7% on average. Its competing phases and elements may have used any of our builds. Put on one zero, their energies agreed within 0.13 meV per atom in nine of ten, but about one magnetic run in fifty ended in another state."}}, "run_times": {"relaxation_and_ground_state": ["The learned potential PET-MAD, first guess at the structure, which DFT may not use (10 atoms): 13 s on 4 vCPUs (AMD EPYC).", "Our DFT code, r²SCAN+rVV10 single point, 4 runs (10 atoms): from 10 s (48 k-points) to 26 s (162 k-points) on 4 vCPUs, summing to 64 s.", "Our DFT code, r²SCAN+rVV10 relaxation (10 atoms, 80 k-points, 6 steps): 19 s on 16 vCPUs (Intel Xeon).", "Our DFT code, r²SCAN+rVV10 single point with band energies (10 atoms, 120 k-points, bands at 98 k-points): 11 s on 16 vCPUs (AMD EPYC).", "Our DFT code, r²SCAN+rVV10 single point with band energies (10 atoms, 120 k-points, bands at 4 k-points): 20 s on 4 vCPUs (Intel Xeon).", "Our DFT code, r²SCAN+rVV10+SOC single point with band energies (10 atoms, 48 k-points, bands at 10 k-points): 17 s on 16 vCPUs (Intel Xeon).", "Together these used 19 vCPU-minutes."]}}